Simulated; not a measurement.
{"formula": "KRhP", "space_group": "P4/nmm", "property": "relaxed structure and formation energy", "method": {"name": "r²SCAN+rVV10", "program": "our DFT code", "known_error": "On layered crystals in our tests, it missed measured formation enthalpies by 0.08 eV per atom and volumes by 1.9% on average. Its competing phases and elements may have used any of our builds. Put on one zero, their energies agreed within 0.13 meV per atom in nine of ten, but about one magnetic run in fifty ended in another state."}, "notes": ["A learned potential took the relaxation's first steps, and DFT finished it. No distortion of lower symmetry was looked for, except any that an order of spins or orbitals brings, so the crystal may be unstable against one.", "The hull is built from a list of measured and predicted phases of these elements, in the same method. Most of those were relaxed by a learned potential and then loosely by DFT, which in a few left the potential's cell as it was.", "In our tests the cohesive energies of 22 transition metals missed by 0.4 eV per atom on average, and a compound carries its elements' errors in proportion.", "The states at the Fermi level are averaged over about 0.1 eV.", "The formation energy is relative to bcc K, fcc Rh and black P (measured enthalpies usually start from red P or else from white P, which lies higher).", "Our list of phases has no other structure of this formula, so none was compared."], "structure": {"origin_choice": 2, "cell": {"a": 3.906, "c": 10.423}, "sites": [["K", "2c", 0.25, 0.25, 0.294], ["Rh", "2a", 0.75, 0.25, 0], ["P", "2c", 0.25, 0.25, 0.8773]], "relaxed_in": "r²SCAN+rVV10", "before_relaxation": {"source": "a calculated one, made by putting other elements into a structure from the Materials Project or the Crystallography Open Database and relaxing it with the learned potential PET-OMat", "space_group": "P4/nmm", "origin_choice": 2, "cell": {"a": 3.95, "c": 10.738}, "sites": [["K", "2c", 0.25, 0.25, 0.2901], ["Rh", "2a", 0.75, 0.25, 0], ["P", "2c", 0.25, 0.25, 0.8808]]}}, "values": {"formation_energy_eV_per_atom": -0.701, "energy_above_hull_meV_per_atom": 0, "cohesive_energy_eV_per_atom": 4.13, "band_gap_eV": 0.0, "states_at_fermi_level_per_eV_per_atom": 0.52, "unenhanced_sommerfeld_coefficient_mJ_per_K2_per_mol_of_atoms": 1.22, "density_g_per_cm3": 3.61, "volume_Å3_per_atom": 26.51, "magnetic_order": "none", "dimensions_of_bonding": 2, "is_polar": false, "nearest_neighbours_Å": {"Rh–P": 2.33, "K–P": 3.29}, "neighbours": {"K": "4 P at 3.29 Å [KP₄, all to one side, with angles of 73 and 114°]", "Rh": "4 P at 2.33 Å and 4 Rh at 2.76 Å [RhP₄ tetrahedron, angles 107 to 114°]", "P": "4 Rh at 2.33 Å and 4 K at 3.29 Å [PRh₄K₄ square antiprism]"}, "shortest_distances_of_other_pairs_Å": {"K–Rh": 3.63, "K–K": 3.91}, "lowest_mixture_of_other_formulas": [{"formula": "KRh2P2", "space_group": "I4/mmm", "share_of_atoms": 0.833, "formation_energy_eV_per_atom": -0.827, "structure_is_from": "the Materials Project"}, {"formula": "K", "share_of_atoms": 0.167}], "energy_above_that_mixture_meV_per_atom": -12}, "repeats": [{"of": "relaxation and ground state", "report": ["VASP relaxed KRhP again in r²SCAN+rVV10, from our DFT code's structure but with its own starting spins, with VASP's own PAW files and energies of the elements. Our DFT code's values are in brackets.", "It has space group P4/nmm, with a = 3.905 Å (3.906 Å), c = 10.403 Å (10.423 Å), and no atom shifted by more than 0.016 Å within the cell.", "Formation energy: −0.701 eV per atom (−0.701).", "Volume: 26.44 Å³ per atom (26.51).", "Gap: 0.00 eV (0.00)."], "run_times": {"this_calculation": ["The learned potential PET-OMat, finite-difference Hessian to precondition DFT's relaxation, 2 runs (6 atoms): 6 s each on 4 vCPUs (AMD EPYC)."]}}], "notes_on_the_results": {"notes": ["Through its 4 P, Rh shares edges with 4 Rh, and corners with 4 Rh (Rh–P–Rh 114°). That count leaves out K.", "The strongest bonds, judged by their lengths, form layers, and the shortest contact between those is K–K at 5.11 Å.", "The relaxed crystal is itself among the listed phases, one from OQMD.", "No lower state came from starting with parallel or opposed spins."]}, "run_times": {"relaxation_and_ground_state": ["The learned potential PET-MAD, first guess at the structure, which DFT may not use (6 atoms): 7 s on 4 vCPUs (AMD EPYC).", "Our DFT code, r²SCAN+rVV10 single point, 9 runs: from 3 s (6 atoms, 196 k-points, light settings) to 10 s (12 atoms, 98 k-points, spin-polarised, light settings) on 4 vCPUs, summing to 51 s.", "Our DFT code, r²SCAN+rVV10 single point, 2 runs (12 atoms, spin-polarised, light settings): 5 s (100 k-points) and 16 s (128 k-points) on 16 vCPUs (Intel Xeon).", "Our DFT code, r²SCAN+rVV10 relaxation (6 atoms, 256 k-points, 6 steps): 10 s on 4 vCPUs (AMD EPYC).", "Our DFT code, r²SCAN+rVV10 relaxation (6 atoms, 588 k-points, 3 steps): 7 s on 16 vCPUs (Intel Xeon).", "Our DFT code, r²SCAN+rVV10 single point with band energies (6 atoms, 294 k-points, bands at 149 k-points): 4 s on 16 vCPUs (AMD EPYC).", "Together these used 13 vCPU-minutes."]}}